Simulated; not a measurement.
{"formula": "YCu3Ga2", "space_group": "P6_3/mmc", "property": "optical response and colour of a metal", "method": {"name": "r²SCAN", "program": "dft", "known_error": "In our tests on 21 metals, its reflectance near 633 nm missed the measured one by 4 percentage points in the median, but by 19 to 28 in copper, TiN and AuAl₂, and in an earlier test by 38 in VN."}, "notes": ["The spectrum is that of independent particles, without local fields or spin–orbit coupling. The free electrons' damping isn't calculated, but taken as 0.1 eV. The transitions between bands are smeared by 0.1 eV, and their lifetimes, which would smooth peaks and dips, are left out.", "A reflectance is a flat surface's at normal incidence, and the colour is that of its mirror reflection in daylight. They and ε are means over polarisations. The film is free-standing and has that mean ε, and the sunlight is AM1.5G. The sphere is far smaller than the wavelength, and a value for a range is a mean over photon energy. The dip is the lowest clear local minimum from 390 to 750 nm, and its place is only rough.", "r²SCAN puts the filled d bands of Cu too high, so any transitions from them begin too low, in a true metal by some tenths of an eV.", "The lowest plasmon is taken as the first energy at which ε₁ rises through zero with an ε₂ under 2, or under 5 if that zero is sharp. The strongest peak of energy loss can lie far higher. Over 8 eV ε₁ often grazes zero, so the plasmon can be many eV wide, and another zero could have counted. Its energy hasn't been tested against measurement."], "values": {"unscreened_plasma_energy_of_free_electrons_eV": 5.42, "least_unscreened_plasma_energy_over_polarisations_eV": 4.19, "polarisation_of_plasmon_and_onset": "across c", "lowest_plasmon_eV": 14.09, "interband_onset_eV": null, "reflectance_percent": {"450 nm": 41, "550 nm": 61, "633 nm": 63, "650 nm": 63}, "permittivity_at_633_nm": {"ε1": -7.9, "ε2": 14}, "dip_in_reflectance": {"wavelength_nm": 410, "reflectance_percent": 39}, "interband_ε2": {"0.5 eV": 58, "0.75 eV": 54, "1 eV": 34, "1.25 eV": 24, "1.5 eV": 17, "2 eV": 13, "3 eV": 8.6, "5 eV": 7.9}, "plasmonic_quality_−ε1/ε2_at_633_nm": 0.57, "colour_CIELAB": {"L*": 82, "a*": -2, "b*": 18, "C*": 18}, "sunlight_absorbed_by_an_opaque_piece_percent": 34, "daylight_through_a_10_nm_film_percent": 35, "width_of_hyperbolic_range_eV": 0.0, "absorption_of_a_small_sphere_in_water_um2_per_um3": {"400 to 700 nm": 25, "700 to 1350 nm": 4.5}, "mean_interband_ε2_from_800_to_2500_nm": 36}, "structure": {"cell": {"a": 4.106, "c": 13.169}, "sites": [["Y", "2b", 0, 0, 0.25], ["Cu", "2a", 0, 0, 0], ["Cu", "4f", "1/3", "2/3", 0.0827], ["Ga", "4f", "1/3", "2/3", 0.6069]], "relaxed_in": "r²SCAN", "starting_structure": "a calculated one from the Alexandria database"}, "ground_state": {"method": "r²SCAN", "program": "dft", "energy_above_hull_meV_per_atom": 51, "magnetic_order": "none"}, "notes_on_the_results": {"notes": ["The free electrons' plasma energy is 5.42 eV (5.9 across c and 4.2 along c). The plasmon is given for light polarised across c, where the crystal conducts best. That polarisation's ε₁ first rises through zero at 2.64 eV, but with an ε₂ of 7.2 that is too damped to count as a plasmon. The lowest zero that is sharp, or has little loss, is the plasmon at 14.09 eV.", "Up to 8 eV, the mean ε₂ of the transitions between bands has a local peak of 10 at 4.2 eV. For light polarised across c, the ε₂ of the transitions between bands is already over 1 at 0.3 eV, the lowest energy that is looked at, so no onset is given. A clear window, in which it stays under 1 just above the plasmon, is looked for only where the plasmon lies under 5 eV.", "At 633 nm, by axis, ε is −10 + 12i across c and −3.7 + 19i along c. Depending on the polarisation, it reflects 67% across c and 57% along c, a contrast of 10 points.", "The absorption of a small sphere of it in water has no strong, clear peak between 0.5 and 5 eV, but rises to 64 μm² per μm³ by 5 eV. The sphere's plasmon needs ε₁ near −3.5 and a small ε₂.", "From 3.81 eV to 5.17 eV, ε₁ is negative for one polarisation and positive for another, and that is the widest of several such stretches. But to count as hyperbolic it has to be larger in size than ε₂ in both, and no such range is 0.05 eV wide. Within that stretch it comes nearest at 4.32 eV, where ε is −2.4 + 11i across c and 1.7 + 8.4i along c.", "The remaining notes are on the crystal's structure and ground state.", "The crystal lies 51 meV per atom above another structure of this formula, one built by analogy with a form of ErCu₃Ga₂, in space group Cmmm."]}, "run_times": {"this_property": ["r²SCAN single point with independent-particle optics (12 atoms, 484 k-points, 165 bands, k·p interpolation between the k-points): 2.9 min on 4 vCPUs (Intel Xeon)."]}}